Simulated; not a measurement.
{"formula": "La2Hf2O7", "space_group": "Fd-3m", "property": "relaxed structure and ground state", "method": {"name": "LDA", "program": "dft", "in_general": "The crystal is relaxed with density functional theory in a plane-wave PAW code, using LDA, the local density approximation, with spin. DFT starts from a learned potential's guess (PET-MAD or PET-OMat) where that lies near the starting structure, and from the starting structure too where the guess goes far. A few collinear magnetic orders are tried wherever a moment survives, and the relaxation keeps the starting symmetry unless such an order lowers it. All this is at 0 K, for perfectly ordered crystals, without zero-point energy, spin–orbit coupling, a Hubbard U or long-range dispersion forces.", "caveats": ["Its PAW files were made for PBE, and in tests two programs' LDA formation energies typically differed by 0.01 eV per atom, and by 0.02 in oxides."]}, "values": {"volume_Å3_per_atom": 13.62, "density_g_per_cm3": 8.28, "formation_energy_eV_per_atom": -3.879, "band_gap_eV": 4.19, "least_direct_gap_eV": 4.19, "magnetic_order": "none"}, "structure": {"origin_choice": 2, "cell": {"a": 10.621}, "sites": [["La", "16c", 0, 0, 0], ["Hf", "16d", 0.5, 0.5, 0.5], ["O", "8a", 0.125, 0.125, 0.125], ["O", "48f", 0.4183, 0.125, 0.125]], "relaxed_in": "LDA", "starting_structure": "a calculated one from the Materials Project", "before_relaxation": {"space_group": "Fd-3m", "origin_choice": 2, "cell": {"a": 10.739}, "sites": [["La", "16c", 0, 0, 0], ["Hf", "16d", 0.5, 0.5, 0.5], ["O", "8a", 0.125, 0.125, 0.125], ["O", "48f", 0.4205, 0.125, 0.125]]}}, "notes_on_the_results": {"notes": ["Relaxed La₂Hf₂O₇: space group Fd-3m, 22 atoms in the primitive cell, 13.62 Å³ per atom, 8.28 g/cm³", "Neighbours: La has 8 O (2 at 2.30 and 6 at 2.59 Å, the nearest two 180° apart). Hf has 6 O at 2.07 Å [HfO₆ octahedron, angles 83 to 97°]. O1 has 4 La at 2.30 Å. O2 has 2 Hf at 2.07 Å (130° apart) and 2 La at 2.59 Å. The shortest La–La distance is 3.76 Å, La–Hf 3.76 Å and Hf–Hf 3.76 Å.", "Formation energy: −3.879 eV per atom, from double hcp La (space group P6_3/mmc), hcp Hf (space group P6_3/mmc) and O₂ molecules.", "Magnetism: no moments survive from a start with parallel spins.", "Band gap (LDA): 4.19 eV, direct, at Γ."]}, "run_times": {"this_calculation": ["The learned potential PET-MAD, first guess at the structure, which DFT may not use (22 atoms): 8 s on 4 vCPUs (AMD EPYC).", "LDA single point, 2 runs (22 atoms): 11 s (3×3×3 k-mesh, spin-polarised) and 13 s (5×5×5 k-mesh) on 4 vCPUs (Intel Xeon).", "LDA relaxation (22 atoms, 3×3×3 k-mesh, 5 steps): 12 s on 4 vCPUs (Intel Xeon).", "LDA single point with band energies, 2 runs (22 atoms, 3×3×3 k-mesh): 9 s (bands at 2 k-points) and 17 s (bands at 20 k-points) on 4 vCPUs (Intel Xeon).", "Together these used 4.7 vCPU-minutes."]}}